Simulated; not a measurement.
{"formula": "Ni3Rh4", "space_group": "Cm", "property": "magnetic ground state among collinear orders", "method": {"name": "r²SCAN", "program": "dft", "known_error": "On metals of V to Ni other than oxides and halides in our tests, it told rightly whether a magnet has a net moment or is an antiferromagnet in 82 of 96, made strong magnets' net moments 14% too large on average, and gave moments to 13 of 22 that have no magnetic order. Its competing phases and elements may have used any of our builds. Put on one zero, their energies agreed within 0.13 meV per atom in nine of ten, but about one magnetic run in fifty ended in another state."}, "notes": ["The moments are spins alone, and a site's is that within a sphere whose radius is about 0.4 of its atom's shortest bond.", "A label such as Ni1 counts that element's sites, in the structure's order.", "Moments that are too large can reverse the polarisation's sign, as they do in iron.", "In our tests r²SCAN made most magnetic metals' net moments too large, a few by over half. A weak moment can be several times too large, and even a large one may not be real."], "caution": "Some of these results are doubtful; see the notes after them.", "structure": {"cell": {"a": 8.302, "b": 3.674, "c": 5.827, "beta": 97.94}, "sites": [["Ni", "2a", 0, 0, 0], ["Ni", "2a", 0.1394, 0, 0.4154], ["Ni", "2a", 0.4283, 0, 0.2707], ["Rh", "2a", 0.2849, 0, 0.8486], ["Rh", "2a", 0.5684, 0, 0.7013], ["Rh", "2a", 0.7121, 0, 0.1397], ["Rh", "2a", 0.8576, 0, 0.5568]], "relaxed_in": "r²SCAN", "starting_structure": "a calculated one from the Alexandria database"}, "values": {"magnetic_order": "ferromagnetic", "kind_of_order_is_decided_in_this_method": true, "net_moment_μB_per_formula_unit": 4.48, "magnetisation_T": 0.59, "site_moments_μB": {"Ni1": 0.96, "Ni2": 0.88, "Ni3": 0.93, "Rh1": 0.46, "Rh2": 0.41, "Rh3": 0.66, "Rh4": 0.44}, "spin_polarisation_at_fermi_level_percent": -15, "list_of_orders": [{"order": "parallel spins", "energy_meV_per_magnetic_atom": 0}, {"order": "no moments", "energy_meV_per_magnetic_atom": 82}]}, "ground_state": {"method": "r²SCAN", "program": "dft", "energy_above_hull_meV_per_atom": 31}, "notes_on_the_results": {"notes": ["By their coarse meshes of k-points, the list's energies can be several meV off.", "The polarisation is averaged over about 0.1 eV, and is negative since it favours the minority spin.", "This is the lowest state found from 13 collinear starts. The list's distances and energies, per magnetic atom, are from rougher runs with fewer k-points, on the structure relaxed from parallel spins. With the two compared states relaxed and with the full k-points, the best other state lies 77 meV per magnetic atom higher. The atoms that count as magnetic here are all of the Ni and 1/4 of the Rh."]}}